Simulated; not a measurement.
{"formula": "V5NiIr4", "space_group": "P4/mmm", "property": "magnetic moments under pressure", "method": {"name": "r²SCAN, from cells of slightly less and more volume with the shape and atoms relaxed, at 0 K", "program": "dft", "known_error": "In our tests of r²SCAN on three strongly magnetic metals, the net moment's fall with pressure was within 12% of the measured one in two of them, but three times too small in YFe₂, and in 29 crystals whose d ln m/d ln V was 1 or more, another meta-GGA found no magnetic order in half, and typically differed by a factor of two in the rest."}, "notes": ["The values leave out spin–orbit coupling.", "The remaining notes are on the crystal's structure and ground state.", "r²SCAN can give a metal moments that are too large, or that the real one lacks, and can choose the wrong order."], "caution": "Some of these results are doubtful; see the notes after them.", "values": {"log_moment_slope_with_log_volume": null, "hydrostatic_bulk_modulus_GPa": 248}, "structure": {"cell": {"a": 2.746, "c": 17.813}, "sites": [["V", "1a", 0, 0, 0], ["V", "2g", 0, 0, 0.2039], ["V", "2g", 0, 0, 0.4064], ["Ni", "1d", 0.5, 0.5, 0.5], ["Ir", "2h", 0.5, 0.5, 0.101], ["Ir", "2h", 0.5, 0.5, 0.3073]], "relaxed_in": "r²SCAN", "starting_structure": "a calculated one from the Alexandria database"}, "ground_state": {"method": "r²SCAN", "program": "dft", "energy_above_hull_meV_per_atom": 88, "magnetic_order": "ferromagnetic", "kind_of_order_is_decided_in_this_method": false}, "notes_on_the_results": {"notes": ["With 2% less and more volume (steps of 0.02 in ln V), and the shape and atoms relaxed, in the same magnetic order, the pressure changes by +4.88 and −5.05 GPa, which is a bulk modulus of 248 GPa. Each 1% of volume changes a by 0.38% and c by 0.24%.", "The integral of the spin density's size, which is 0.43 μB per atom, changes by −28.29% when squeezed and by +5.65% when stretched. Those make no single slope, as where the spin state changes. The squeezed side alone gives a d ln m/d ln V of 14.15 and the stretched side 2.82, and neither counts as a result.", "The remaining notes are on the crystal's structure and ground state.", "The magnetic order is undecided, since the lowest states are too close to rank with confidence."]}, "run_times": {"this_property": ["r²SCAN relaxation in a fixed cell, 7 runs (10 atoms, 676 k-points, spin-polarised): from 21 s (1 step) to 41 s (3 steps) on 16 vCPUs, summing to 3.6 min."]}}